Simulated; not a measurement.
{"formula": "Mo2BC", "space_group": "Cmcm", "property": "sound speeds, the Debye temperature, and rough estimates of the thermal conductivity", "method": {"name": "Christoffel's equation for sound, starting from the crystal as relaxed in optB88-vdW", "program": "VASP 6.6.1", "run_in": "optB88-vdW", "by_quantity": ["Debye temperature, longitudinal speed of sound, transverse speed of sound: optB88-vdW, from the elastic constants"], "in_general": "The elastic constants, from strained cells in the ground state's own method, give the speeds and the Debye temperature. Cahill's model gives the conductivity of a glass, and Slack's formula a rough one for the crystal, with no scattering calculated and the anharmonicity guessed from Poisson's ratio. In our test on 51 measured crystals, with r²SCAN's elastic constants, Slack's was typically off by a factor of 2.6, either way. The ground state's own program gives the stresses. Our own scripts fit the elastic constants to them, and apply the published formulas."}, "structure": {"cell": {"a": 3.11, "b": 17.554, "c": 3.073}, "sites": [["Mo", "4c", 0, 0.0722, 0.25], ["Mo", "4c", 0, 0.3148, 0.25], ["B", "4c", 0, 0.4722, 0.25], ["C", "4c", 0, 0.1914, 0.25]], "relaxed_in": "optB88-vdW", "starting_structure": "a calculated one from the Materials Project"}, "values": {"longitudinal_sound_speed_of_a_polycrystal_in_km/s": 8.05, "shear_sound_speed_of_a_polycrystal_in_km/s": 4.58, "Debye_mean_of_the_sound_speeds_in_km/s": 5.07, "highest_sound_speed_in_any_direction_in_km/s": 8.55, "lowest_sound_speed_in_any_direction_in_km/s": 4.29, "acoustic_impedance_of_a_polycrystal_in_MRayl": 68.4, "Debye_temperature_from_the_elastic_constants_in_K": 690, "least_lattice_thermal_conductivity_at_300_K_by_Cahill's_model_in_W/(m_K)": 1.48, "lattice_thermal_conductivity_at_300_K_by_Slack's_formula_in_W/(m_K)": null}, "notes_on_the_results": {"notes": ["Sound, from the elastic constants by VASP's optB88-vdW: in a polycrystal 8.05 km/s lengthwise and 4.58 in shear, from a bulk modulus of 313 GPa, a shear modulus of 178 GPa and a density of 8.50 g/cm³. Its acoustic impedance is 68.4 MRayl.", "The three waves' speeds in km/s are 7.79, 5.40 and 4.44 along a; 7.87, 4.44 and 4.35 along b; 8.04, 5.40 and 4.35 along c. Over all directions they range from 4.29 to 8.55.", "Debye temperature: 690 K, from a mean speed of 5.07 km/s, which is over the single crystal's directions and weights the slowest waves most.", "Cahill's model gives 1.48 W/(m K) at 300 K for the conductivity that its lattice would have as a glass, which is roughly the least that it could have.", "In optB88-vdW it is a metal, whose electrons carry and scatter heat, so Slack's estimate is left out."]}, "run_times": {"this_calculation": ["The learned potential PET-OMat, finite-difference Hessian to precondition DFT's relaxation, 6 runs (8 atoms): 9 to 10 s each on 4 vCPUs (AMD EPYC), summing to 58 s.", "VASP, optB88-vdW relaxation in a fixed cell for the elastic constants, 6 runs (8 atoms, 22×22×22 k-mesh): from 2.8 h (6 steps) to 4.2 h (5 steps) on 16 vCPUs (AMD EPYC), summing to 20 h.", "Together these used 328 vCPU-hours."]}}